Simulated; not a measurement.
{"formula": "MgZn3S4", "space_group": "I-42m", "property": "point defect", "of": {"defect": "interstitial Zn"}, "method": {"name": "r²SCAN supercell at one k-point, searched from several starting structures in PBEsol, corrected for its size, and set against HSE06's band edges", "program": "VASP 6.6.1, with our DFT code for the band edges and the permittivity, and pydefect 0.10.1 for the correction"}, "notes": ["Charges from +2 to 0 were calculated, in a supercell of 48 atoms whose images lie 10.2 Å apart. There, at one mean-value k-point, away from Γ, VASP relaxed seven defect structures with PBEsol, and then, with r²SCAN, the best at each charge that the defect held. A relaxation stops, often at its first step in the second functional, once it is predicted to gain under 4 meV more in the first or 8 meV in the second, and that gain is counted. One that runs out of steps may have up to 50 meV left. The size correction (after Kumagai and Oba) uses a static permittivity of 7.9 to 8.0 by axis.", "Only its likeliest places were calculated, so a lower one may have been missed. Only the nearest neighbours are listed, so longer bonds may be left out. HSE06 often makes so wide a gap too narrow, by a few tenths of an eV or, in the widest, by over 2 eV, so levels may lie further from one edge or both than is given, and one just inside the true gap may be missed. The edges' error also passes into the formation energies of charged states, and of those with a shallow or localised carrier.", "The remaining notes are on the crystal's structure and ground state.", "The gap in r²SCAN is typically 20 to 30% too narrow, by our tests."], "caution": "Some of these results are doubtful; see the notes after them.", "values": {"host_band_gap_eV": 3.62, "stable_charges": null, "transition_levels": [{"charges": "+2/+1", "above_valence_band_eV": null, "below_conduction_band_eV": null}, {"charges": "+1/0", "above_valence_band_eV": null, "below_conduction_band_eV": null}], "formation_energy_with_fermi_level_at_valence_band_top_eV": {"+2": -1.76, "+1": null, "0": 3.87}, "formation_energy_with_fermi_level_in_mid_gap_eV": null, "growth_for_these_energies": {"favours_the_defect": "most", "chemical_potentials_from_elements_at_0_K_eV": {"Zn": 0.0}, "in_equilibrium_with": ["the phases into which the crystal would decompose, in its place", "elemental Zn"]}, "opposite_growth": {"chemical_potentials_from_elements_at_0_K_eV": {"Zn": -1.96}, "in_equilibrium_with": ["the phases into which the crystal would decompose, in its place", "elemental S", "solid ZnS from the Materials Project"], "adds_to_formation_energy_eV": 1.96}, "unpaired_electrons": {"+2": 0, "+1": 1, "0": 0}}, "structure": {"cell": {"a": 5.459, "c": 10.907}, "sites": [["Mg", "2a", 0, 0, 0], ["Zn", "2b", 0, 0, 0.5], ["Zn", "4d", 0, 0.5, 0.25], ["S", "8i", 0.2423, 0.2423, 0.3718]], "relaxed_in": "r²SCAN", "starting_structure": "a calculated one from the Alexandria database"}, "ground_state": {"method": "r²SCAN", "program": "our DFT code", "energy_above_hull_meV_per_atom": 17, "magnetic_order": "none"}, "notes_on_the_results": {"notes": ["Aligned by the mean electrostatic potential, HSE06's valence-band top lies 0.46 eV below r²SCAN's, and its conduction-band bottom 0.16 eV above r²SCAN's, whose gap is 3.00 eV with the supercell's settings. Unless it is said below, a deep level stays put while those edges move, so its depth changes by that edge's shift.", "The charges' crossing (+2/0) lies 2.82 eV above the valence-band top.", "At a charge of +2, it has 4 S at 2.32 Å. At a charge of 0, it has 4 S at 2.59 to 2.64 Å, 4 Zn at 2.69 to 2.77 Å and 2 Mg at 2.75 Å. At a charge of +1 the defect has the localised electron. 38% of its orbital is on one Zn, with 33% in all on four S and 14% in all on two more Zn, up to 4.9 Å away. The first Zn's 4 bonds to S, of 2.32 Å, lengthen by between 0.08 and 0.18 Å.", "These energies put the crystal 17 meV per atom above its competing phases of other formulas, which is within the functional's error, so it is taken as level with them, which narrows the chemical potentials' range or fixes them.", "The following capture's numbers are only for information, and aren't settled, since the energy of one of its two charges isn't. At a charge of +1 the defect can capture a hole from the valence-band top, which frees 2.62 eV. The atoms then move, by 2.8 amu^½ Å in mass-weighted distance, and give 0.81 eV to phonons, so the emission peaks at 1.82 eV. Of that relaxation, 0.18 eV is the correction for the cell's size, mostly for the ions' polarisation beyond it. The motion and its forces are only those within the cell. By the forces that set off that motion, the phonons' mean energy is 37 meV, and so the Huang–Rhys factor is 22. That makes the band 0.40 eV wide at half its height in the cold, and 0.52 eV at 300 K. The two states' parabolas cross 1.0 eV up, which is the classical barrier to capture without light. Any error in HSE06's gap passes into these energies.", "No run was made at a negative charge, since the search stops where PBEsol shows no level of the defect's own for more electrons, so such a state isn't ruled out.", "At a charge of +1 the electron is loosely trapped. In our tests such ones came out up to 1.1 eV deeper than in HSE06, so that charge's energy and levels aren't settled. That charge may be the lowest in mid-gap, so the energy there isn't settled.", "These numbers aren't settled, and are only for information. The charges that came out stable are +2, +1 and 0. With the Fermi level at the valence-band top, the formation energy came out at 0.86 eV at a charge of +1. A localised carrier's energy is from an orbital of the distorted cell without it, and moves with its band edge from r²SCAN to HSE06. Counted from the valence-band top, the runs put the level (+2/+1) at 2.62 eV and the level (+1/0) at 3.01 eV. In mid-gap the formation energy came out at 1.85 eV.", "With the Fermi level less than 0.88 eV above the valence-band top its energy is below zero, so it would form until it had pushed the Fermi level back."], "on_the_method": {"known_error": "This sort of defect wasn't checked systematically, but donors' levels deeper than 0.1 eV were 0.4 eV from measured ones on average, and anion vacancies' 0.6 eV; formation energies were 0.5 eV off for Schottky and Frenkel pairs, nearly all in halides, and a like calculation of neutral oxygen vacancies was 0.8 eV off."}}, "run_times": {"this_property": ["Our DFT code, r²SCAN single point (8 atoms, 75 k-points): 7 s on 4 vCPUs (AMD EPYC).", "Our DFT code, HSE06 single point (8 atoms, 75 k-points): 20 s on 16 vCPUs (AMD EPYC).", "Our DFT code, r²SCAN single point with band energies (8 atoms, 147 k-points, bands at 4 k-points): 10 s on 4 vCPUs (AMD EPYC).", "Our DFT code, r²SCAN DFPT Γ-point phonons, permittivity and Born charges with their ground state (8 atoms, 5×5×5 k-mesh, further k-points of its own for the field's response): 21 s on 16 vCPUs (AMD EPYC).", "pydefect, finite-size charge corrections, 12 runs: 2 to 4 s each on 4 vCPUs, summing to 28 s.", "Its runs, timed or not, include those on the perfect crystal, and any on an element, but not those behind its hull of competing phases."]}}